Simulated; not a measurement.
{"formula": "SmH3", "space_group": "P-3c1", "property": "surface energy and band edges", "of": {"face": "(1 0 -1 0)", "termination": "H, with SmH2 at 0.12 Å beneath it as cut"}, "method": {"name": "r²SCAN on a slab, with HSE06 for the band edges that are marked so", "program": "our DFT code", "known_error": "In our tests on ten faces, ionisation energies were on average 0.4 eV off in HSE06 and 0.8 in r²SCAN, and up to 1.1 and 1.7 too low (MgO), and seven faces' affinities 0.3 and 0.4 eV off on average, and up to 0.9 and 1.2; the surface energy is untested."}, "notes": ["The band edges leave out the 4f levels of Sm, which may really lie in the gap and set the ionisation energy or the affinity.", "The slab is bare and stoichiometric. A learned potential (PET-OMat) chose its cut and starting positions, from which r²SCAN relaxed it, with its middle held. A reconstruction may have been missed.", "The remaining notes are on the crystal's structure and ground state.", "Sm is calculated as trivalent, with its 4f electrons held in the core, so their moment and levels are left out. Its PAW file is pslibrary's, regenerated with an added f projector that was set by agreement with VASP.", "Sm's empty 4f level may really lie below the conduction band, and narrow the gap."], "caution": "Some of these results are doubtful; see the notes after them.", "values": {"surface_energy_J_per_m2": 1.09, "ionisation_energy_eV": 2.7, "electron_affinity_eV": 2.56, "ionisation_energy_hse06_eV": 2.85, "electron_affinity_hse06_eV": 2.43, "gap_at_face_eV": 0.14, "tensile_surface_stress_averaged_over_directions_N_per_m": 0.4, "outer_atoms_move_out_from_slab_middle_A": {"H": -0.33}}, "structure": {"cell": {"a": 6.533, "c": 6.801}, "sites": [["Sm", "6f", 0.3371, 0, 0.25], ["H", "2a", 0, 0, 0.25], ["H", "4d", "1/3", "2/3", 0.1855], ["H", "12g", 0.0302, 0.3513, 0.9081]], "relaxed_in": "r²SCAN", "starting_structure": "a calculated one from the Materials Project", "slab": {"atoms": 72, "thickness_A": 17.0, "surface_cell": {"a": 6.53, "b": 6.8, "gamma": 90.0}}}, "ground_state": {"method": "r²SCAN", "program": "our DFT code", "energy_above_hull_meV_per_atom": 0, "magnetic_order_without_4f_moments": "none"}, "notes_on_the_results": {"notes": ["The surface stress isn't converged with thickness: a thinner slab gives 0.2 N/m.", "The cut breaks 27.0 Sm–H (2.21 to 2.40 Å) bonds per nm², besides 18.0 Sm–Sm (3.75 Å) contacts, for the two new faces together.", "The remaining notes are on the crystal's structure and ground state.", "In r²SCAN, a gap as narrow as this crystal's is often half the real one, or less."]}, "run_times": {"this_property": ["The learned potential PET-OMat, first guess at the structure, which DFT may not use (24 atoms): 12 s on 4 vCPUs (AMD EPYC).", "The learned potential PET-OMat, screening and relaxations of candidate slabs, 3 runs (at most 128 atoms): from 82 s (1 face) to 9.7 min (12 faces) on 16 vCPUs (AMD EPYC), summing to 13 min.", "Our DFT code, r²SCAN relaxation in a fixed cell, 6 runs (cell with vacuum): from 12 s (48 atoms, 16 k-points, 5 steps) to 45 s (120 atoms, 12 k-points, 4 steps) on 16 vCPUs, summing to 2.8 min.", "Our DFT code, r²SCAN single point, 8 runs (cell with vacuum): from 5 s (48 atoms, 9 k-points) to 42 s (72 atoms, 25 k-points) on 16 vCPUs, summing to 2.9 min.", "Our DFT code, r²SCAN single point, 4 runs: from 14 s (24 atoms, 5×5×5 k-mesh) to 40 s (24 atoms, 150 k-points) on 4 vCPUs (Intel Xeon), summing to 1.8 min.", "Our DFT code, r²SCAN single point with band energies, 3 runs (cell with vacuum): from 16 s (72 atoms, 25 k-points, bands at 8 k-points) to 80 s (120 atoms, 15 k-points, bands at 17 k-points) on 16 vCPUs (Intel Xeon), summing to 2.5 min.", "Our DFT code, r²SCAN single point with band energies, 2 runs (24 atoms, bands at 1 k-point): 11 s (4×4×4 k-mesh) and 14 s (5×5×5 k-mesh) on 4 vCPUs (Intel Xeon).", "Our DFT code, HSE06 single point, 4 runs: from 31 s (24 atoms, 4×4×4 k-mesh) to 19 min (72 atoms, 6 k-points, cell with vacuum) on 16 vCPUs, summing to 28 min.", "Our DFT code, HSE06 single point with band energies (24 atoms, 4×4×4 k-mesh, bands at 4 k-points): 2.1 min on 16 vCPUs (AMD EPYC).", "Together these used 14 vCPU-hours.", "These runs were for 3 cuts of its faces together."]}}